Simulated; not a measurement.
{"defect": "Al in place of Si", "place": "2.4 Å from the electrode's outer plane at interface 1", "stack": "amorphous SiO₂ between TaN(001) electrodes with 4.0 more O per nm²", "series": ["Al in place of the oxide's cation, in a stack of amorphous SiO₂ between TaN(001) electrodes with 4.0 more O per nm², by its depth", "Impurities in place of the oxide's cation at interface 1, in a stack of amorphous SiO₂ between TaN(001) electrodes with 4.0 more O per nm², by the element", "Al in place of the oxide's cation at the interface, for amorphous SiO₂ between electrodes, by the electrode"], "model": "The clean cell has 281 atoms and an area of 126 Å², with sides of 11.2 and 11.2 Å. It repeats the electrode and the oxide with no vacuum, so it's a shorted capacitor with two interfaces, whose outer planes of metal are 19.9 Å apart. The electrode is 5 atomic planes of stoichiometric rock-salt TaN(001). It has r²SCAN's lattice. The oxide has 5 O atoms beyond its formula for each interface. The learned potential PET-MAD melted the oxide and cooled it over 19 ps to its bulk's density, with springs that kept the electrode whole, the silica fully bonded and the layers from mixing. r²SCAN took the lowest of 3 such stacks, tried 28 local disturbances on it (none of the last round lowered it by over 0.06 eV), and relaxed its atoms and period. It is one model, and a real interface has many structures. A barrier comes from a straight line through the oxide's inner potentials, extended towards the metal, though in a glass they can bend. ", "method": "Plane-wave PAW DFT, with waves that fade out about a cutoff of 510 eV and end at 561, a shifted 2×2×1 k-mesh and 0.2 eV of Gaussian smearing, extrapolated to none. The meta-GGA r²SCAN relaxed all the atoms. The screened hybrid HSE06, the meta-GGA LAK and the GGA PBEsol are single points on its structures. Each functional's last run had a search for lower electronic states, and a free spin unless a note says otherwise. A hybrid gives the oxide the widest gap of these, and is the least suited to the metal. The learned potential PET-MAD relaxed 15 starts at this site. r²SCAN relaxed 3 of the resulting forms. Before r²SCAN's lowest form was chosen, another learned potential relaxed 64 distortions of the best so far, and r²SCAN relaxed 1 of the new forms that it gave. The lattice is the clean stack's. Every formation energy includes r²SCAN's step to a 4×4×1 mesh, which is −0.03 eV. The oxide's band edges are its bulk's in the same functional, lined up by the potential at its inner atoms. A glass's lie in the tails of its bands. The cell is neutral, so any charge on the defect comes from the electrodes, whose Fermi level sets it. Every value is for this cell's 8.0 × 10¹³ defects per cm², with no correction to a lone defect. Inside the oxide that density favours smaller charges, lowers a positive defect's levels and raises a negative one's. No value has vibrations or temperature.", "known_errors": "Against 10 measured barriers for electrons, in stacks with stoichiometric interfaces, HSE06 was 1.34 eV off on average (42% of their size), mostly too low. That failed our check, as it did no better between like cases than predicting no change. Against 8 measured barriers for electrons, in stacks with oxidised interfaces, HSE06 was 0.80 eV off on average (25% of their size), mostly too low. That failed our check, as it did no better between like cases than predicting no change. A defect's shift of the barrier had the measured sign in 9 of 9 cases in HSE06, as a median over sites, though 7 of those medians were under 0.1 eV. No formation energy or size of a shift was checked. Where this model's barriers differ from a real gate's, a defect inside the oxide can take another charge there, and its energy differs by about its charge times that. In r²SCAN, doubling the cell's area (at one k-point) lowered the formation energies of charged defects inside the oxide by 0.07 to 0.21 eV in HfO₂ (four cases, averaging 3.5% of their mean size) and by 0.4 to 0.5 eV in SiO₂ (three, 23%). It moved two in amorphous Al₂O₃ by −0.1 and +0.7 eV, the second of which had rebuilt the small cell's glass, and two at an interface by up to 0.06 eV. A harder search, from other random starts, agreed within 0.02 eV in 22 of 23 sampled cases, and lowered one O vacancy in a glass by 1.4 eV (23%). Both used only PET-MAD. Further starts from another learned potential lowered 5 of 50 cases by over 0.1 eV, by a median of 0.4 eV (19%) and up to 4.8, and the method says whether this case had those. No search annealed, so a lower form can still be missed, above all in a glass.", "notes": ["In r²SCAN O248 has left its site, 3.5 Å from the electrode's outer plane at interface 1, in the amorphous SiO₂, for a place 2.2 Å away and 2.0 Å from the electrode's outer plane at interface 1. So the values are of the defect together with that rearrangement."], "conventions": "A formation energy exchanges atoms with fcc Al and Si. A solid element has its r²SCAN structure and no spin, and a hybrid's energy for a metal is a doubtful zero. Edges and peaks count from the Fermi level, and the near atoms' places from the defect, with z rising through the oxide from interface 1 to 2. The barrier runs from the Fermi level to the oxide's conduction edge. The bands' shift fades towards a far electrode because the two are shorted. The barrier's shift follows that of the bands back to the nearer interface, and a positive one raises the electrode's effective work function. A peak is one in the density of Kohn–Sham states on the oxide's atoms near the defect, between −5 and +2.8 eV, and isn't a charge transition level. An orbital of both spins that lay wholly on those atoms would count as two states.", "the_site_in_the_clean_stack_in_r²SCAN": [{"atom": "Si238", "bonds_angstrom": ["O 1.62", "O 1.62", "O 1.62", "O 1.63"], "bader_charge": 3.35}], "electron_barrier_of_the_clean_interface_eV": {"HSE06": 3.34, "LAK": 2.73, "r²SCAN": 3.01, "PBEsol": 2.63}, "agreement_of_the_functionals": {"formation_energy": "the same sign in all, with a spread of 0.37 eV, or 35% of its mean size", "shift_of_the_barrier": "the same sign in all, with a spread of 0.03 eV, or 8% of its mean size"}, "relaxed_structure": {"r²SCAN": {"bonds_angstrom": {"Al282": {"O259": 1.7, "O273": 1.84, "O199": 1.87, "O159": 1.92, "O276": 2.06}}, "new_bonds_between_host_atoms_angstrom": {"Ta128–O248": 1.94}, "largest_move_of_a_host_atom_angstrom": {"within 5 Å": 2.2, "beyond": 1.45}, "near_atoms_angstrom": {"Al282": [0.0, 0.0, 0.0], "O259": [-0.03, -0.1, 1.7], "O273": [-0.51, 1.73, -0.36], "O199": [1.76, 0.44, -0.46], "O159": [0.52, -1.8, -0.44], "O276": [-1.94, -0.59, -0.37], "N115": [-0.1, 0.03, -2.49], "Ta130": [-0.63, 2.16, -2.1], "Si245": [1.61, -2.61, 0.52], "Ta119": [2.14, 0.47, -2.22], "Si188": [-0.3, 0.13, 3.21], "Si267": [-2.9, -1.37, 0.67], "O173": [2.55, -1.59, 1.4], "Ta126": [0.3, -2.22, -2.49], "Ta109": [-2.29, -0.35, -2.49], "O256": [-2.12, -2.0, 1.93], "O180": [0.68, -3.54, 1.44]}}}, "other_minima_without_the_electronic_search": {"r²SCAN": [{"eV_higher": 0.29, "bonded_to": "four O"}]}, "electrons": {"HSE06": {"oxide_edges_nearest_the_defect_in_the_clean_stack_eV": {"valence": -4.13, "conduction": 3.34}, "those_edges_as_the_layer_of_defects_shifts_them_eV": {"valence": -3.99, "conduction": 3.48}, "peaks_that_it_adds_in_that_gap": "none found", "bader_electrons_gained_by_the_electrode": -0.26, "bader_charges": {"Al282": 2.6, "O259": -1.67, "O273": -1.23, "O199": -1.23, "O159": -1.59, "O276": -1.6}, "their_changes_from_the_clean_stack": {"O259": -0.01, "O273": 0.19, "O199": 0.22, "O159": -0.16, "O276": -0.15}, "spin_on_the_near_atoms_muB": 0.0, "shift_of_the_oxide's_bands_eV_by_distance_from_that_interface": {"4 Å": 0.15, "8 Å": 0.27, "10 Å": 0.18, "13 Å": 0.09, "16 Å": 0.03}}, "LAK": {"oxide_edges_nearest_the_defect_in_the_clean_stack_eV": {"valence": -3.5, "conduction": 2.72}, "those_edges_as_the_layer_of_defects_shifts_them_eV": {"valence": -3.36, "conduction": 2.86}, "peaks_that_it_adds_in_that_gap": "none found", "bader_electrons_gained_by_the_electrode": -0.27, "bader_charges": {"Al282": 2.62, "O259": -1.69, "O273": -1.24, "O199": -1.24, "O159": -1.61, "O276": -1.62}, "their_changes_from_the_clean_stack": {"O259": 0.0, "O273": 0.21, "O199": 0.23, "O159": -0.16, "O276": -0.15}, "spin_on_the_near_atoms_muB": 0.0, "shift_of_the_oxide's_bands_eV_by_distance_from_that_interface": {"4 Å": 0.14, "8 Å": 0.27, "10 Å": 0.17, "13 Å": 0.08, "16 Å": 0.03}}, "r²SCAN": {"oxide_edges_nearest_the_defect_in_the_clean_stack_eV": {"valence": -3.36, "conduction": 3.01}, "those_edges_as_the_layer_of_defects_shifts_them_eV": {"valence": -3.22, "conduction": 3.14}, "peaks_that_it_adds_in_that_gap": "none found", "bader_electrons_gained_by_the_electrode": -0.26, "bader_charges": {"Al282": 2.61, "O259": -1.68, "O273": -1.22, "O199": -1.21, "O159": -1.59, "O276": -1.61}, "their_changes_from_the_clean_stack": {"O259": 0.0, "O273": 0.2, "O199": 0.23, "O159": -0.17, "O276": -0.16}, "spin_on_the_near_atoms_muB": 0.0, "shift_of_the_oxide's_bands_eV_by_distance_from_that_interface": {"4 Å": 0.15, "8 Å": 0.27, "10 Å": 0.17, "13 Å": 0.08, "16 Å": 0.03}}, "PBEsol": {"oxide_edges_nearest_the_defect_in_the_clean_stack_eV": {"valence": -3.0, "conduction": 2.63}, "those_edges_as_the_layer_of_defects_shifts_them_eV": {"valence": -2.88, "conduction": 2.75}, "peaks_that_it_adds_in_that_gap": "none found", "bader_electrons_gained_by_the_electrode": -0.23, "bader_charges": {"Al282": 2.56, "O259": -1.63, "O273": -1.17, "O199": -1.16, "O159": -1.55, "O276": -1.56}, "their_changes_from_the_clean_stack": {"O259": -0.01, "O273": 0.2, "O199": 0.23, "O159": -0.18, "O276": -0.17}, "spin_on_the_near_atoms_muB": 0.0, "shift_of_the_oxide's_bands_eV_by_distance_from_that_interface": {"4 Å": 0.13, "8 Å": 0.25, "10 Å": 0.17, "13 Å": 0.08, "16 Å": 0.03}}}, "run_times": ["search of the defect's forms with the learned potential PET-MAD (281 atoms): 248 s on 16 vCPUs (AMD EPYC).", "relaxation with r²SCAN, 5 runs (281 atoms): 135 to 1,273 s each on 16 vCPUs (AMD EPYC, AMD EPYC 9755, Intel Xeon, Intel Xeon 6975P-C).", "single point with r²SCAN, 3 runs (281 atoms): 427 to 2,557 s each on 32 vCPUs (AMD EPYC, AMD EPYC 9755).", "relaxations with a learned potential, and not DFT (281 atoms): 13 s on one shared H100.", "single point with r²SCAN (281 atoms): 22 s on one H100.", "relaxation with r²SCAN (281 atoms): 24 s on one H100.", "single point with HSE06 (281 atoms): 192 s on one H200.", "single point with HSE06 (281 atoms): 248 s on one H100.", "single point with LAK (281 atoms): 858 s on 32 vCPUs (AMD EPYC).", "single point with LAK (281 atoms): 71 s on one H100.", "single point with PBEsol (281 atoms): 390 s on 32 vCPUs (AMD EPYC).", "single point with PBEsol (281 atoms): 41 s on one H100."]}